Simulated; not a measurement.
{"formula": "ZrRh4Zn2Ga", "space_group": "P4/mmm", "property": "Bader charges", "method": {"name": "r²SCAN, with Bader's analysis of the density", "program": "our DFT code", "known_error": "In our tests on over 100 crystals, our DFT code's and VASP's mean charges of an element differed by 0.01 e in the median, and by about 0.3 e at most, in perchlorates, where our DFT code's match a calculation with all the electrons."}, "notes": ["Sites are numbered by element in the order of the structure's list, and are given only where an element's atoms differ by 0.05 e or more.", "A Bader charge is not an oxidation state: in a salt it's usually smaller, and in an alloy it also counts how the atoms share the space.", "Our own script averages the atoms' charges, and gives any maximum of the density on a bond between two like atoms of a non-metal or metalloid to those atoms.", "Electrons between the atoms, as in an electride, count as an atom's unless the density has a maximum there."], "structure": {"cell": {"a": 4.293, "c": 6.212}, "sites": [["Zr", "1a", 0, 0, 0], ["Rh", "4i", 0, 0.5, 0.2639], ["Zn", "1b", 0, 0, 0.5], ["Zn", "1c", 0.5, 0.5, 0], ["Ga", "1d", 0.5, 0.5, 0.5]], "relaxed_in": "r²SCAN", "starting_structure": "a calculated one from the Open Quantum Materials Database"}, "values": {"mean_charges_e": {"Zr": 1.73, "Rh": -0.75, "Zn": 0.35, "Ga": 0.58}, "charges_of_unlike_sites_e": {"Zn1": 0.42, "Zn2": 0.28}, "mean_basin_volumes_Å3": {"Zr": 11.9, "Rh": 17.2, "Zn": 11.2, "Ga": 11.3}}, "ground_state": {"method": "r²SCAN", "program": "our DFT code", "energy_above_hull_meV_per_atom": 0, "magnetic_order": "none"}, "run_times": {"this_property": ["Our DFT code, r²SCAN single point with Bader charges (8 atoms, 768 k-points): 28 s on 4 vCPUs (AMD EPYC)."]}}